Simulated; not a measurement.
{"formula": "La3TaO7", "space_group": "Cmcm", "property": "elastic stiffness", "method": {"name": "r²SCAN, from the stresses under strains of about 1% with the atoms relaxed, at 0 K", "program": "dft", "known_error": "In our tests of r²SCAN on semiconductors and insulators without moments, the bulk modulus was typically 6% from the measured one (167 crystals), and the shear modulus 4%, mostly too high (57)."}, "notes": ["The constants are the independent ones, in Voigt's notation, with x along a and y in the plane of a and b.", "The first three moduli are a polycrystal's, as Hill's means of Reuss's and Voigt's bounds, and they give the sound speeds and the Debye temperature. The hydrostatic bulk modulus is a single crystal's, in the limit of zero pressure. The minimum conductivity is Cahill's estimate of what vibrations alone would carry in the same solid fully disordered, at high temperature, and isn't the crystal's.", "An elastically stable crystal can still have unstable vibrations.", "The values leave out spin–orbit coupling.", "The remaining notes are on the crystal's structure and ground state.", "A crystal with this formula and space group has been made, but this one began from another, predicted structure, and needn't have the same arrangement of atoms.", "In a wide-gap oxide of Ti, V, Nb, Ta, Mo or W, the gap in r²SCAN is typically 0 to 15% below the measured edge of absorption, by our tests."], "caution": "The crystal's structure or ground state is in some doubt; see the notes after the results.", "values": {"bulk_modulus_GPa": 149, "shear_modulus_GPa": 75.0, "young_modulus_GPa": 193, "poisson_ratio": 0.28, "elastically_stable": true, "elastic_constants_GPa": {"C11": 207, "C12": 97.9, "C13": 95.7, "C22": 247, "C23": 115, "C33": 292, "C44": 93.9, "C55": 71.5, "C66": 68.5}, "density_g_per_cm3": 7.04, "hydrostatic_bulk_modulus_GPa": 147, "bulk_modulus_bounds_GPa": [147, 151], "shear_modulus_bounds_GPa": [74.1, 75.9], "universal_anisotropy_index": 0.14, "bulk_over_shear_modulus": 1.99, "young_moduli_along_x_y_z_GPa": [157, 181, 223], "linear_compressibilities_along_x_y_z_per_TPa": [3.12, 2.08, 1.59], "longitudinal_sound_speed_km_per_s": 5.95, "transverse_sound_speed_km_per_s": 3.26, "mean_sound_speed_km_per_s": 3.64, "debye_temperature_K": 437, "minimum_lattice_thermal_conductivity_W_per_m_K": 1.1}, "structure": {"cell": {"a": 7.731, "b": 11.073, "c": 7.825}, "sites": [["La", "4a", 0, 0, 0], ["La", "8g", 0.2345, 0.2661, 0.25], ["Ta", "4b", 0, 0.5, 0], ["O", "4c", 0, 0.1333, 0.25], ["O", "4c", 0, 0.4513, 0.25], ["O", "4c", 0, 0.8715, 0.25], ["O", "16h", 0.1884, 0.3789, 0.5264]], "relaxed_in": "r²SCAN", "starting_structure": "a guess, made by putting other elements into another crystal's structure, and relaxing or resizing it with learned potentials"}, "ground_state": {"method": "r²SCAN", "program": "dft", "energy_above_hull_meV_per_atom": 6, "magnetic_order": "none"}, "notes_on_the_results": {"notes": ["The remaining notes are on the crystal's structure and ground state.", "The crystal lies 6 meV per atom above another structure of this formula, one from the Materials Project in space group Cmcm too but with its atoms arranged differently."]}, "run_times": {"this_property": ["r²SCAN relaxation in a fixed cell for the elastic constants, 7 runs (22 atoms, 60 k-points): from 10 s (2 steps) to 23 s (5 steps) on 16 vCPUs (AMD EPYC), summing to 2.2 min."]}}